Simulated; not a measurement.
{"step": "Ru(cymene)* → Ru(cyclo[C(C(CH3)2)CHCHC(CH3)CHCH])* + H*", "abbreviations": {"cymene": "p-cymene, C10H14"}, "face": "Ru(0001)", "about": "Part of a network of reactions for the thermal atomic layer deposition of Ru on itself. The slab was cut from the crystal at rev-vdW-DF2's lattice (a = 2.711, c = 4.276 Å), and is 6.4 Å thick, with its lowest 50% of atoms held. In rev-vdW-DF2's tests of this slab with Cl, CO and an adatom, a finer k-mesh than the energies' moved an energy of adsorption by up to 0.01 eV (0.5%), a wider cell (where the site was the same) by 0.01 eV (0.6%), and more held layers by 0.07 eV (3.3%), where the percentages are of those energies' mean size.", "method": "Plane-wave PAW DFT in our DFT code. rev-vdW-DF2 made the structures and vibrations, from starts that learned potentials proposed, and r²SCAN+rVV10, optB88-vdW and RPBE are single points on those structures. optB88-vdW is close kin to rev-vdW-DF2, so their agreement shows little, and RPBE has no dispersion, so it binds large fragments too weakly. A star marks what is adsorbed. Each fragment is alone in its cell on a clean face, where a film that grows is crowded and rough. Energies are electronic, with no zero-point energy unless they say so. The slab is Ru100, with its lowest 50 atoms held, in a cell of 1.59 nm² by 25 Å, with a dipole correction. Its k-mesh is 2×2 shifted for structures and 3×3 shifted for energies, which are extrapolated from a Gaussian smearing of 0.2 eV. Each energy had a search for lower electronic states. rev-vdW-DF2's also tested for a magnet, and the other methods have spin only where it found one. Wavenumbers are with the slab held still, so by the reduced mass the stretch of a bond to one of its atoms is too low, by up to about half where that atom is much the lighter. Reactants and products are each at their lowest found, and apart, from runs that aren't among those timed here. Atoms count as bonded within 1.22 times the sum of their covalent radii plus 0.1 Å, and hollows of different stacking aren't told apart.", "search": "The learned potential PET-MAD began 18 scans and 40 guesses with the bonds half made, and refined the lowest, which it also tried at 24 other places. Another learned potential climbed from 32 copies of the lowest tops. DFT tried 4 of the lowest paths, and a lower one may exist. Moves between sites and conformers are taken to be faster than the step. One calculator jumped between all these structures, which is the likely cause of any warning on its trajectory's energy.", "known_errors": ["Against 15 barriers of small molecules on Ru, Rh, Ir and NiAl, derived from measurements (three are those of functionals that match molecular beams, one of them RPBE), the mean absolute error was 0.41 eV (46% of the mean size) in rev-vdW-DF2, 0.50 (55%) in r²SCAN+rVV10, 0.35 (39%) in optB88-vdW and 0.16 (18%) in RPBE. On average rev-vdW-DF2 put the 7 from the gas 0.56 eV (77%) too low, the 5 splittings on the surface 0.29 eV (31%) too low and the 3 recombinations 0.28 eV (22%) too high. In rev-vdW-DF2, 29 differences between them of over 0.2 eV (0.87 on average) were 58% off, and 86% had the right sign. So rev-vdW-DF2 missed our pass mark (0.2 eV and 25%, with differences under 50% off and 85% right in sign). RPBE met it. Trends between faces are barely tested. No measured case had a halogen, a precursor or a large ligand, or was on Mo or a silicide.", "In all 26 whole reactions that were checked against tabulated enthalpies (of metal halides, carbonyls and RuO₄), all four methods put the way from the gaseous precursor to the film too far uphill, by a mean 1.6 to 1.9 eV a molecule (47% to 57% of the mean size). Their spread doesn't show this error, and how it's shared among the steps is unknown.", "A random 162 steps were searched again on PET-MAD alone, about three times as hard and from another seed. In rev-vdW-DF2 its top was over 0.1 eV lower (about 14% of a typical barrier) in 24, and that much higher in 11. Only 10 of the lower ones were converged saddles that lead to the products, and those were at most 0.5 eV lower.", "As a test of the program alone, VASP made r²SCAN+rVV10 single points on the same structures for 1099 steps of smaller fragments without spin. Its barriers differed from our DFT code's by a mean 0.004 eV (0.6% of their mean size), and by at most 0.03."], "outcome": "The top is a saddle that was converged on DFT's forces, with a negative curvature along its mode. DFT relaxations from its two sides gave the structures before and after it. Those could stop at 0.05 eV/Å, so either may be a shelf and no true minimum.", "top_above_the_reactants_eV": {"rev-vdW-DF2": 0.93, "r²SCAN+rVV10": 0.93, "optB88-vdW": 1.03, "RPBE": 1.35, "range": "0.42 eV, 40% of their mean size (0.10 eV without RPBE)"}, "reaction_energy_eV": {"rev-vdW-DF2": -0.47, "r²SCAN+rVV10": -0.67, "optB88-vdW": -0.18, "RPBE": 0.7, "range": "1.37 eV, 271% of their mean size (0.49 eV without RPBE)", "signs": "differ, but only by RPBE's"}, "rates": {"about": "By transition-state theory, at kT/h over the highest in free energy of the top and the two sides, with no tunnelling, diffusion or count of equivalent paths. Where two fragments meet, a constant is per site, and is to be multiplied by both coverages. The adsorbate's atoms vibrate harmonically on a rigid slab, with imaginary modes and those under 50 cm⁻¹ raised to that, which understates the entropy of what is loosely bound.", "°C": [200, 300, 400], "forward": {"rev-vdW-DF2_zero_point_change_to_the_top_eV": -0.2, "rev-vdW-DF2_prefactor_over_the_top_at_300_°C_per_s": "7.8e+12", "log10_rate_constant_per_s": {"rev-vdW-DF2": [5.0, 6.5, 7.5], "r²SCAN+rVV10": [5.1, 6.5, 7.6], "optB88-vdW": [4.0, 5.6, 6.8], "RPBE": [0.5, 2.8, 4.4], "range": [4.6, 3.7, 3.2], "range_without_RPBE": [1.1, 0.9, 0.8]}}, "backward": {"rev-vdW-DF2_zero_point_change_to_the_top_eV": 0.06, "rev-vdW-DF2_prefactor_over_the_top_at_300_°C_per_s": "1.2e+14", "log10_rate_constant_per_s": {"rev-vdW-DF2": [-1.7, 1.1, 3.1], "r²SCAN+rVV10": [-3.7, -0.5, 1.7], "optB88-vdW": [0.5, 2.9, 4.6], "RPBE": [6.3, 7.7, 8.7], "range": [10.0, 8.2, 7.0], "range_without_RPBE": [4.2, 3.4, 2.9]}}}, "in_rev-vdW-DF2": {"apart": {"Ru(cymene)*": "Ru to 3 Ru", "Ru(cyclo[C(C(CH3)2)CHCHC(CH3)CHCH])*": "Ru to 3 Ru; C to 1 Ru (×5)", "H*": "H to 3 Ru"}, "along_the_path": {"before": {"eV_against_the_top_on_the_structures_mesh": -0.89, "parting_C12–H13_Å": 1.12, "bonded": "Ru to 3 Ru"}, "top": {"eV_against_the_top_on_the_structures_mesh": 0.0, "parting_C12–H13_Å": 1.67, "bonded": "Ru to 3 Ru; H to 1 Ru"}, "after": {"eV_against_the_top_on_the_structures_mesh": -0.41, "parting_C12–H13_Å": 2.35, "bonded": "Ru to 3 Ru; C to 1 Ru; H to 3 Ru"}}, "at_the_top": {"bonds_to_the_slab_Å": {"Ru1–Ru(s)": [2.46, 2.46, 2.5], "H13–Ru(s)": [1.71]}, "own_bonds_Å": {"Ru1–C6": 2.3, "C2–C6": 1.5, "Ru1–C7": 2.28, "C6–C7": 1.42, "Ru1–C9": 2.27, "C7–C9": 1.42, "Ru1–C11": 2.35, "C9–C11": 1.44, "C11–C12": 1.48, "C12–C14": 1.52, "C12–C18": 1.52, "Ru1–C22": 2.27, "C11–C22": 1.44, "Ru1–C24": 2.28, "C6–C24": 1.42, "C22–C24": 1.42}, "bader_charge_e": 0.09, "bader_charges_e": {"Ru1": 0.23, "C2": 0.04, "C6": -0.05, "C7": -0.08, "C9": -0.09, "C11": -0.04, "C12": -0.04, "C14": 0.02, "C18": 0.02, "C22": -0.09, "C24": -0.08}, "work_function_eV": {"clean": 5.29, "with_it": 4.16}, "d_band_centre_of_the_bonded_atoms_when_clean_eV": -1.46, "largest_move_of_a_slab_atom_Å": 0.18, "wavenumbers_cm-1": "901i 46 48 54 67 88 95 119 144 146 174 186 239 262 274 284 300 349 365 386 389 438 467 501 522 606 641 656 783 809 831 876 902 907 921 970 981 986 1017 1038 1067 1083 1153 1158 1198 1240 1272 1323 1344 1358 1362 1367 1409 1414 1423 1424 1433 1435 1454 1459 1501 1651 2893 2897 2939 2960 2964 2981 2985 3003 3032 3090 3091 3114 3114", "structure_Å": "Ru1 0.00 0.00 1.80; C2 0.04 2.34 4.33; H3 0.06 2.42 5.43; H4 -0.84 2.87 3.95; H5 0.93 2.84 3.93; C6 0.01 0.89 3.92; C7 -1.22 0.20 3.72; H8 -2.16 0.75 3.81; C9 -1.24 -1.15 3.30; H10 -2.21 -1.61 3.11; C11 -0.04 -1.93 3.14; C12 -0.08 -3.38 2.83; H13 -0.20 -4.18 1.38; C14 -1.35 -4.07 3.30; H15 -1.31 -5.15 3.06; H16 -2.26 -3.67 2.82; H17 -1.46 -3.96 4.40; C18 1.17 -4.14 3.25; H19 2.09 -3.75 2.78; H20 1.09 -5.20 2.96; H21 1.29 -4.09 4.35; C22 1.18 -1.21 3.32; H23 2.14 -1.70 3.14; C24 1.21 0.15 3.73; H25 2.17 0.65 3.83; Ru(s) -1.52 -0.74 0.01; Ru(s) 1.51 -0.75 0.01; Ru(s) -0.02 1.79 0.06; Ru(s) -0.02 -3.03 0.13"}}, "notes": ["Whatever has over nine atoms other than H is in a wider cell than the rest. Each energy is taken against its own cell's clean slab."], "doubts": ["Some of these results are doubtful; see the notes after them."], "notes_on_the_results": {"doubts": ["Ru(cyclo[C(C(CH3)2)CHCHC(CH3)CHCH])* has a ring that lies on the slab, and holds its Ru by only one carbon, so it's well on the way to splitting."]}, "run_times": ["a search for a fragment's poses with the learned potential PET-MAD (125 atoms): 453 s on 16 vCPUs (AMD EPYC).", "a search for a step's saddles with the learned potential PET-MAD (125 atoms): 1,219 s on 16 vCPUs (AMD EPYC).", "rev-vdW-DF2 search for a saddle and its ends in our DFT code, with the learned potential PET-MAD choosing the steps, 2 runs (125 atoms): 1,646 to 2,684 s each on 16 vCPUs (AMD EPYC).", "rev-vdW-DF2 relaxation of a slab in our DFT code (100 atoms): 82 s on 16 vCPUs (AMD EPYC).", "rev-vdW-DF2 single point on a slab in our DFT code, with a search for lower electronic states, 2 runs (100 atoms): 47 to 779 s each on 16 vCPUs (AMD EPYC).", "r²SCAN+rVV10 single point on a slab in our DFT code, with a search for lower electronic states, 2 runs (100 to 125 atoms): 266 to 548 s each on 16 vCPUs (AMD EPYC).", "optB88-vdW single point on a slab in our DFT code, with a search for lower electronic states, 2 runs (100 to 125 atoms): 78 to 164 s each on 16 vCPUs (AMD EPYC).", "RPBE single point on a slab in our DFT code, with a search for lower electronic states, 2 runs (100 to 125 atoms): 54 to 138 s each on 16 vCPUs (AMD EPYC).", "searches for saddles and their ends with a learned potential, and not DFT (125 atoms): 34 s on one shared H100.", "a run of our DFT code that needed more memory (125 atoms): 1,101 s on 16 vCPUs (AMD EPYC).", "rev-vdW-DF2 single point on a slab in our DFT code, with a search for lower electronic states (125 atoms): 503 s on 32 vCPUs (AMD EPYC).", "rev-vdW-DF2 force constants of an adsorbate by finite differences in our DFT code, 5 runs (125 atoms): 1,340 to 1,546 s each on 16 vCPUs (AMD EPYC)."]}